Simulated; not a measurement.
{"formula": "C6H9N5Pd", "space_group": "P-1", "property": "effective masses", "method": {"name": "r²SCAN+rVV10 without spin–orbit coupling or phonons, as the bare bands' conductivity masses, averaged over each edge's carriers at 300 K", "program": "The DFT code and BoltzTraP2 26.3.1"}, "notes": ["A carrier's mass is the harmonic mean over directions.", "The distance to the next band is the least at one k-point, among the states within 0.1 eV of the edge.", "Values are capped at 50 mₑ. A heavier mass is only rough, and the interpolation's noise can make it far too light.", "Coordinates of k are in the reciprocal axes of the conventional cell.", "The remaining notes are on the crystal's structure and ground state.", "In a crystal of molecules, the gap in r²SCAN+rVV10 was typically 35 to 45% narrower than by G₀W₀ in our tests."], "values": {"electron_mass_mₑ": 6.3, "electron_masses_by_direction_mₑ": {"at 5° from b": 4.0, "at 7° from the normal to the ab plane": 5.9, "at 9° from the normal to the bc plane": 19}, "electron_density_of_states_mass_mₑ": 6.5, "effective_density_of_conduction_states_at_300_K_per_cm3": 4.2e+20, "conduction_bottom_at": "Γ", "distance_to_the_next_conduction_band_eV": 0.19, "hole_mass_mₑ": 4.7, "hole_masses_by_direction_mₑ": {"along a": 1.6, "at 4° from the normal to the ab plane": "over 50", "at 4° from the normal to the ac plane": "over 50"}, "hole_density_of_states_mass_mₑ": 8.3, "effective_density_of_valence_states_at_300_K_per_cm3": 6e+20, "valence_top_at": "zone-boundary point k = (0, 0.5, 0)", "distance_to_the_next_valence_band_eV": 0.5}, "structure": {"cell": {"a": 6.67, "b": 7.234, "c": 8.708, "alpha": 81.45, "beta": 85.28, "gamma": 74.02}, "sites": [["Pd", "2i", 0.2414, 0.0328, 0.0521], ["C", "2i", 0.1409, 0.2304, 0.5582], ["C", "2i", 0.186, 0.28, 0.1328], ["C", "2i", 0.1937, 0.1039, 0.7087], ["C", "2i", 0.3067, 0.9006, 0.2608], ["C", "2i", 0.3089, 0.7588, 0.8152], ["C", "2i", 0.364, 0.5649, 0.7606], ["N", "2i", 0.15, 0.4317, 0.1749], ["N", "2i", 0.1622, 0.1733, 0.8388], ["N", "2i", 0.2789, 0.9111, 0.6983], ["N", "2i", 0.2926, 0.7812, 0.9603], ["N", "2i", 0.3389, 0.826, 0.3876], ["H", "2i", 0.0259, 0.3641, 0.5801], ["H", "2i", 0.0807, 0.1587, 0.4782], ["H", "2i", 0.08, 0.3161, 0.829], ["H", "2i", 0.2828, 0.2637, 0.5038], ["H", "2i", 0.257, 0.5614, 0.6736], ["H", "2i", 0.301, 0.6554, 0.0326], ["H", "2i", 0.3038, 0.8738, 0.5869], ["H", "2i", 0.3604, 0.4517, 0.8574], ["H", "2i", 0.5213, 0.5356, 0.7065]], "relaxed_in": "r²SCAN+rVV10", "starting_structure": "a measured one from the Crystallography Open Database"}, "ground_state": {"method": "r²SCAN+rVV10", "program": "dft", "energy_above_hull_meV_per_atom": 143, "magnetic_order": "none"}, "notes_on_the_results": {"notes": ["Holes, whose edge lies at the zone-boundary point k = (0, 0.5, 0): 1.61 mₑ along a, 68 at 4° from the normal to the ab plane and 240 at 4° from the normal to the ac plane, with a harmonic mean of 4.69. Their density-of-states mass, with all bands and valleys, is 8.30 mₑ. At the edge's own wavevector, the next band lies 0.67 eV lower. Among the states within 0.1 eV of the edge, that vertical distance falls to about 0.50 eV.", "The remaining notes are on the crystal's structure and ground state.", "Its volume ends 5% smaller than in the measured structure from which it began. The calculation leaves out thermal and zero-point expansion."], "on_the_method": {"known_error": "We have no test on crystals of molecules or on bands as narrow as its electrons' and holes', whose masses depend strongly on the functional, and whose real carriers often hop as small polarons."}}, "run_times": {"this_property": ["r²SCAN+rVV10 single point with band energies, 4 runs (42 atoms, 32 k-points): from 14 s (bands at 71 k-points) to 69 s (bands at 320 k-points) on 16 vCPUs (AMD EPYC), summing to 2.4 min.", "BoltzTraP2, band interpolation and Boltzmann transport (42 atoms, 5 bands, 330 irreducible k-points): 4 s on 4 vCPUs (AMD EPYC).", "Together these used 39 vCPU-minutes."]}}